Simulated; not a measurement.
{"formula": "CaBeSbH", "space_group": "P3m1", "property": "band gap", "method": {"name": "HSE06, without phonons or spin–orbit coupling, but for the values that name the coupling", "program": "our DFT code", "known_error": "In our tests on 150 semiconductors to which it gave 1 to 4 eV, HSE06 missed the measured gap by 0.3 eV on average, and was up to about 1 eV too narrow in ionic ones."}, "notes": ["The change that spin–orbit coupling makes to the gap is from HSE06 made self-consistent with it.", "In our tests on 16 gaps under 4 eV, HSE06 with the coupling was 0.2 eV narrower than measured on average, and it can be 1 eV narrower in an ionic crystal."], "structure": {"cell": {"a": 4.119, "c": 4.714}, "sites": [["Ca", "1a", 0, 0, 0], ["Be", "1b", "1/3", "2/3", 0.382], ["Sb", "1c", "2/3", "1/3", 0.5245], ["H", "1b", "1/3", "2/3", 0.0745]], "relaxed_in": "r²SCAN", "starting_structure": "a calculated one, made by putting other elements into a structure from the Materials Project or the Crystallography Open Database and relaxing it with the learned potential PET-OMat"}, "values": {"band_gap_eV": 1.87, "gap_type": "indirect", "valence_top_at": "A", "conduction_bottom_at": "M", "least_direct_gap_eV": 2.5, "least_direct_gap_at": "A", "band_gap_with_spin_orbit_eV": 1.66, "least_direct_gap_with_spin_orbit_eV": 2.28}, "ground_state": {"method": "r²SCAN", "program": "our DFT code", "energy_above_hull_meV_per_atom": 0, "band_gap_eV": 1.61, "band_gap_with_spin_orbit_eV": 1.42, "magnetic_order": "none"}, "repeats": [{"of": "relaxation and ground state", "report": ["VASP relaxed CaBeSbH again in r²SCAN, from our DFT code's structure but with its own starting spins, with VASP's own PAW files and energies of the elements. Our DFT code's values are in brackets.", "It has space group P3m1, with a = 4.122 Å (4.119 Å), c = 4.709 Å (4.714 Å), and no atom shifted by more than 0.002 Å within the cell.", "Formation energy: −0.672 eV per atom (−0.674).", "Volume: 17.32 Å³ per atom (17.32).", "Gap in HSE06: 1.87 eV (1.87).", "Gap in r²SCAN: 1.62 eV (1.61).", "For the gap, VASP ran HSE06 on a coarse k-mesh. Its gap is corrected by the change in our DFT code's from that mesh to the ground state's, which is under 0.01 eV."], "run_times": {"this_calculation": ["The learned potential PET-OMat, finite-difference Hessian to precondition DFT's relaxation (4 atoms): 11 s on 4 vCPUs (AMD EPYC).", "Our DFT code, HSE06 single point with band energies (4 atoms, 36 k-points, bands at 2 k-points): 7 s on 16 vCPUs (Intel Xeon)."]}}], "run_times": {"this_property": ["Our DFT code, HSE06 single point with band energies (4 atoms, 144 k-points, bands at 1 k-point): 9 s on 16 vCPUs (Intel Xeon).", "Our DFT code, HSE06 single point (4 atoms, 4×4×4 k-mesh): 3 s on 16 vCPUs (AMD EPYC 9R45).", "Our DFT code, HSE06+SOC single point (4 atoms, 4×4×4 k-mesh): 11 s on 16 vCPUs (Intel Xeon).", "Together these used 6.1 vCPU-minutes."]}}